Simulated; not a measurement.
{"formula": "LiAc2RuO6", "space_group": "C2/m", "property": "Bader charges", "method": {"name": "r²SCAN, with Bader's analysis of the density", "program": "our DFT code", "known_error": "In our tests on over 100 crystals, our DFT code's and VASP's mean charges of an element differed by 0.01 e in the median, and by about 0.3 e at most, in perchlorates, where our DFT code's match a calculation with all the electrons."}, "notes": ["A Bader charge is not an oxidation state: in a salt it's usually smaller, and in an alloy it also counts how the atoms share the space.", "Our own script averages the atoms' charges, and gives any maximum of the density on a bond between two like atoms of a non-metal or metalloid to those atoms.", "The values leave out spin–orbit coupling.", "The remaining notes are on the crystal's structure and ground state.", "The magnetic orders were compared without spin–orbit coupling, which is strong on Ru, and can change which is lowest.", "r²SCAN can choose the wrong magnetic order, or give one to a crystal that really has none."], "caution": "The crystal's structure or ground state is in some doubt; see the notes after the results.", "values": {"mean_charges_e": {"Li": 0.9, "Ac": 2.29, "Ru": 2.05, "O": -1.26}, "mean_basin_volumes_Å3": {"Li": 2.8, "Ac": 20.1, "Ru": 9.3, "O": 12.4}}, "structure": {"cell": {"a": 9.756, "b": 5.602, "c": 5.689, "beta": 125.55}, "sites": [["Li", "2a", 0, 0, 0], ["Ac", "4i", 0.2506, 0, 0.7481], ["Ru", "2d", 0, 0.5, 0.5], ["O", "4i", 0.2582, 0, 0.201], ["O", "8j", 0.0303, 0.2565, 0.2896]], "relaxed_in": "r²SCAN", "starting_structure": "a calculated one from the Alexandria database"}, "ground_state": {"method": "r²SCAN", "program": "our DFT code", "energy_above_hull_meV_per_atom": 0, "magnetic_order": "antiferromagnetic"}, "notes_on_the_results": {"notes": ["The remaining notes are on the crystal's structure and ground state.", "Without a U, the gap in r²SCAN of a compound with moments on an open d shell can be several times too narrow."]}, "run_times": {"this_property": ["Our DFT code, r²SCAN single point with Bader charges (20 atoms, 150 k-points, spin-polarised): 37 s on 16 vCPUs (Intel Xeon)."]}}